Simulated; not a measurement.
{"formula": "Zr8Fe2Ni", "space_group": "C2/m", "property": "magnetic ground state among collinear orders", "method": {"name": "r²SCAN", "program": "dft", "known_error": "On metals of V to Ni other than oxides and halides in our tests, it told rightly whether a magnet has a net moment or is an antiferromagnet in 82 of 96, made strong magnets' net moments 14% too large on average, and gave moments to 13 of 22 that have no magnetic order. Its competing phases and elements may have used any of our builds. Put on one zero, their energies agreed within 0.13 meV per atom in nine of ten, but about one magnetic run in fifty ended in another state."}, "notes": ["The moments are spins alone, and a site's is that within a sphere whose radius is about 0.4 of its atom's shortest bond.", "A label such as Zr1 counts that element's sites, in the structure's order.", "r²SCAN puts the magnetic metals Cr, Fe and Co too low in energy beside many of their compounds, so one that has been made can seem unstable, most of all where that element is among its competing phases.", "Plain r²SCAN's moments in the antiferromagnetic metals that we tested were about right where the measured ones are large, but 1 to 2 μB too high where those are about 2 μB or less. Plain r²SCAN also gives moments, small or large, to many metals that have no magnetic order."], "caution": "Some of these results are doubtful; see the notes after them.", "structure": {"cell": {"a": 16.508, "b": 4.68, "c": 5.96, "beta": 110.76}, "sites": [["Zr", "4i", 0.0924, 0, 0.4713], ["Zr", "4i", 0.1765, 0, 0.0126], ["Zr", "4i", 0.2993, 0, 0.6583], ["Zr", "4i", 0.4691, 0, 0.2186], ["Fe", "4i", 0.3358, 0, 0.2651], ["Ni", "2a", 0, 0, 0]], "relaxed_in": "r²SCAN", "starting_structure": "a calculated one from the Alexandria database"}, "values": {"magnetic_order": "antiferromagnetic", "kind_of_order_is_decided_in_this_method": true, "net_moment_μB_per_formula_unit": 0.0, "site_moments_μB": {"Zr1": [0.08, -0.08], "Zr2": [0.06, -0.06], "Zr3": [0.11, -0.11], "Zr4": [0.06, -0.06], "Fe": [1.05, -1.05], "Ni": [0.43, -0.43]}, "list_of_orders": [{"order": "the ground state's order (spins opposed in all of the Fe–Fe pairs at 4.14 Å, all of the Fe–Ni pairs at 4.28 Å and all at 4.86 Å)", "energy_meV_per_magnetic_atom": -1.4}, {"order": "Fe opposed to Ni (spins opposed in none of the Fe–Fe pairs at 4.14 Å, all of the Fe–Ni pairs at 4.28 Å and all at 4.86 Å)", "energy_meV_per_magnetic_atom": 0}, {"order": "spins opposed in all of the Fe–Fe pairs at 4.14 Å, all of the Fe–Ni pairs at 4.28 Å and none at 4.86 Å", "energy_meV_per_magnetic_atom": 9.6}]}, "ground_state": {"method": "r²SCAN", "program": "dft", "energy_above_hull_meV_per_atom": 135}, "notes_on_the_results": {"notes": ["By their coarse meshes of k-points, the list's energies can be several meV off.", "Spins are opposed in all of the Fe–Fe pairs at 4.14 Å and in none at 4.68 Å. The spins form alternating (010) layers, 2.3 Å apart.", "This is the lowest state found from 17 collinear starts. The list's distances and energies, per Fe, are from rougher runs with fewer k-points, on the structure relaxed from parallel spins. With the full k-points, and relaxed only where that promised a gain, this state lies 0.3 meV per Fe below the state that parallel spins led to. Relaxing this order promised next to no gain, so its structure is the one to which the parallel start relaxed. Some spins of a parallel start turned over by themselves, so there is no relaxed parallel state to compare with. The list leaves out further states, from +10.4 up."]}}